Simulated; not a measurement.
{"formula": "Sc5Ga2Te", "space_group": "I4/mcm", "property": "magnetic moments under pressure", "method": {"name": "r²SCAN, from cells of slightly less and more volume with the shape and atoms relaxed, at 0 K", "program": "dft", "known_error": "In our tests of r²SCAN on three strongly magnetic metals, the net moment's fall with pressure was within 12% of the measured one in two of them, but three times too small in YFe₂, and in 29 crystals whose d ln m/d ln V was 1 or more, another meta-GGA found no magnetic order in half, and typically differed by a factor of two in the rest."}, "notes": ["The values leave out spin–orbit coupling.", "The remaining notes are on the crystal's structure and ground state.", "r²SCAN can give a metal moments that are too large, or that the real one lacks, and can choose the wrong order."], "values": {"log_moment_slope_with_log_volume": 0.28, "hydrostatic_bulk_modulus_GPa": 75.2}, "structure": {"cell": {"a": 7.279, "c": 12.985}, "sites": [["Sc", "4c", 0, 0, 0], ["Sc", "16l", 0.1625, 0.6625, 0.1439], ["Ga", "8h", 0.3684, 0.8684, 0], ["Te", "4a", 0, 0, 0.25]], "relaxed_in": "r²SCAN", "starting_structure": "a calculated one from the Alexandria database"}, "ground_state": {"method": "r²SCAN", "program": "dft", "energy_above_hull_meV_per_atom": 28, "magnetic_order": "ferromagnetic"}, "notes_on_the_results": {"notes": ["With 2% less and more volume (steps of 0.02 in ln V), and the shape and atoms relaxed, in the same magnetic order, the pressure changes by +1.57 and −1.44 GPa, which is a bulk modulus of 75.2 GPa. Each 1% of volume changes a by 0.29% and c by 0.43%.", "The integral of the spin density's size, which is 0.43 μB per atom, changes by −0.53% when squeezed and by +0.57% when stretched, so d ln m/d ln V is 0.28. The net moment doesn't change."]}, "run_times": {"this_property": ["r²SCAN relaxation in a fixed cell, 7 runs (16 atoms, 245 k-points, spin-polarised): from 22 s to 46 s (both of those: 3 steps) on 16 vCPUs, summing to 4.2 min."]}}